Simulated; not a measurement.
{"formula": "AgPbInCl6", "space_group": "P-31c", "property": "relaxed structure and formation energy", "method": {"name": "r²SCAN+rVV10", "program": "dft"}, "notes": ["A learned potential took the relaxation's first steps, and DFT finished it. No distortion of lower symmetry was looked for, except any that an order of spins or orbitals brings, so the crystal may be unstable against one.", "The values with spin–orbit coupling rest on a further run, with no atom moved. All the others leave it out. In our tests on four compounds of Pb, formation energies lay 0.12 eV per atom below measured enthalpies on average without the coupling, and 0.03 below with it.", "The hull is built from a list of measured and predicted phases of these elements, in the same method. Most of those were relaxed by a learned potential and then loosely by DFT, which in a few left the potential's cell as it was.", "In our tests the cohesive energies of 22 transition metals missed by 0.4 eV per atom on average, and a compound carries its elements' errors in proportion.", "Without spin–orbit coupling, which lowers free atoms of Tl, Pb, Bi and Po, the cohesive energy is too high.", "The formation energy is relative to fcc Ag, fcc Pb, fcc In and Cl₂ molecules.", "Our list of phases has no other structure of this formula, so none was compared.", "r²SCAN+rVV10 puts Cu's and Ag's filled d levels too high, so such a compound's gap is typically 1 to 2 eV too narrow, and can close.", "With spin–orbit coupling a gap in r²SCAN+rVV10 is usually too narrow, so it needn't be nearer the real one than the gap without."], "structure": {"cell": {"a": 6.76, "c": 12.175}, "sites": [["Ag", "2c", "1/3", "2/3", 0.25], ["Pb", "2b", 0, 0, 0], ["In", "2d", "2/3", "1/3", 0.25], ["Cl", "12i", 0.0209, 0.3678, 0.6302]], "relaxed_in": "r²SCAN+rVV10", "before_relaxation": {"source": "a calculated one from the Alexandria database", "space_group": "P-31c", "cell": {"a": 6.868, "c": 12.419}, "sites": [["Ag", "2c", "1/3", "2/3", 0.25], ["Pb", "2b", 0, 0, 0], ["In", "2d", "2/3", "1/3", 0.25], ["Cl", "12i", 0.0223, 0.3658, 0.6318]]}}, "values": {"formation_energy_eV_per_atom": -1.256, "energy_above_hull_meV_per_atom": 31, "cohesive_energy_eV_per_atom": 3.12, "band_gap_eV": 2.54, "gap_is_direct": false, "least_direct_gap_eV": 2.65, "density_g_per_cm3": 4.43, "volume_Å3_per_atom": 26.77, "magnetic_order": "none", "formation_energy_with_spin_orbit_eV_per_atom": -1.219, "band_gap_with_spin_orbit_eV": 2.28, "least_direct_gap_with_spin_orbit_eV": 2.28, "dimensions_of_bonding": 3, "is_polar": false, "nearest_neighbours_Å": {"In–Cl": 2.53, "Ag–Cl": 2.71, "Pb–Cl": 2.89}, "neighbours": {"Ag": "6 Cl at 2.71 Å [AgCl₆ octahedron, angles 80 to 94°]", "Pb": "6 Cl at 2.89 Å [PbCl₆ octahedron]", "In": "6 Cl at 2.53 Å [InCl₆ octahedron]", "Cl": "1 In at 2.53 Å, 1 Ag at 2.71 Å and 1 Pb at 2.89 Å"}, "shortest_distances_of_other_pairs_Å": {"Ag–In": 3.9}, "lowest_mixture_of_other_formulas": [{"formula": "InCl3", "space_group": "C2/m", "share_of_atoms": 0.444, "formation_energy_eV_per_atom": -1.461, "structure_is_by_analogy": true}, {"formula": "PbCl2", "space_group": "Pnma", "share_of_atoms": 0.333, "formation_energy_eV_per_atom": -1.464, "structure_is_from": "the Materials Project"}, {"formula": "AgCl", "space_group": "Fm-3m", "share_of_atoms": 0.222, "formation_energy_eV_per_atom": -0.673, "structure_is_from": "the Materials Project"}], "energy_above_that_mixture_meV_per_atom": 31}, "notes_on_the_results": {"notes": ["Through its 6 Cl, Ag shares edges with 3 In, and corners with 6 Pb. Through its 6 Cl, Pb shares corners with 6 Ag and 6 In. Through its 6 Cl, In shares edges with 3 Ag, and corners with 6 Pb.", "No moments survive from a start with parallel spins.", "The band gap is indirect, from a point near k = (0.33, 0.33, 0.42) to M. The least direct gap lies at M. Here k is in the reciprocal axes of the conventional cell."], "on_the_method": {"known_error": "On compounds with a large volume per atom in our tests, it missed measured formation enthalpies by 0.06 eV per atom and volumes by 1.7% on average. Its competing phases and elements may have used any of our builds. Put on one zero, their energies agreed within 0.13 meV per atom in nine of ten, but about one magnetic run in fifty ended in another state."}}, "run_times": {"relaxation_and_ground_state": ["The learned potential PET-MAD, first guess at the structure, which DFT may not use (18 atoms): 12 s on 4 vCPUs (AMD EPYC).", "r²SCAN+rVV10 single point, 2 runs (18 atoms): 16 s (18 k-points) and 22 s (32 k-points, spin-polarised) on 4 vCPUs (Intel Xeon).", "r²SCAN+rVV10 single point (18 atoms, 108 k-points): 10 s on 16 vCPUs (Intel Xeon).", "r²SCAN+rVV10 relaxation (18 atoms, 32 k-points, 5 steps): 12 s on 16 vCPUs (AMD EPYC).", "r²SCAN+rVV10 single point with band energies, 2 runs (18 atoms, 32 k-points): 6 s (bands at 13 k-points) and 9 s (bands at 25 k-points) on 16 vCPUs (Intel Xeon).", "r²SCAN+rVV10+SOC single point with band energies, 2 runs (18 atoms, 18 k-points): 12 s (bands at 10 k-points) and 17 s (with a search for the band edges over many further k-points) on 16 vCPUs (Intel Xeon).", "Together these used 21 vCPU-minutes."]}}